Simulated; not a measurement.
{"formula": "Zn3P2", "space_group": "P4_2/nmc", "property": "relaxed structure and ground state", "method": {"name": "revPBE+D3", "program": "dft", "in_general": "The crystal is relaxed with density functional theory in a plane-wave PAW code, using revPBE+D3, with spin. That is revPBE, a GGA functional, with the D3(BJ) correction for dispersion forces. DFT starts from a learned potential's guess (PET-MAD or PET-OMat) where that lies near the starting structure, and from the starting structure too where the guess goes far. A few collinear magnetic orders are tried wherever a moment survives, and the relaxation keeps the starting symmetry unless such an order lowers it. All this is at 0 K, for perfectly ordered crystals, without zero-point energy, spin–orbit coupling or a Hubbard U."}, "structure": {"origin_choice": 2, "cell": {"a": 7.934, "c": 11.181}, "sites": [["Zn", "8g", 0.25, 0.0288, 0.1336], ["Zn", "8g", 0.25, 0.5035, 0.3949], ["Zn", "8g", 0.25, 0.528, 0.8588], ["P", "4c", 0.75, 0.25, 0.0039], ["P", "4d", 0.25, 0.25, 0.4961], ["P", "8f", 0.0027, 0.9973, 0.25]], "relaxed_in": "revPBE+D3", "starting_structure": "a measured one from the Crystallography Open Database", "before_relaxation": {"space_group": "P4_2/nmc", "origin_choice": 2, "cell": {"a": 8.078, "c": 11.397}, "sites": [["Zn", "8g", 0.25, 0.0325, 0.1334], ["Zn", "8g", 0.25, 0.5033, 0.3962], ["Zn", "8g", 0.25, 0.5324, 0.8568], ["P", "4c", 0.75, 0.25, 0.0029], ["P", "4d", 0.25, 0.25, 0.4943], ["P", "8f", 0.0043, 0.9957, 0.25]]}}, "values": {"volume_Å3_per_atom": 17.59, "density_g_per_cm3": 4.87, "formation_energy_eV_per_atom": -0.112, "band_gap_eV": 0.38, "least_direct_gap_eV": 0.38, "magnetic_order": "none"}, "measured": ["Measured at an unlisted temperature: a = 8.078 Å and c = 11.397 Å (Zhurnal Strukturnoi Khimii 45, 889, 2004; COD 1539991). The relaxed volume is 5.4% smaller. In the measured cell, the relaxed fractional coordinates put every atom within 0.05 Å of its measured place."], "notes_on_the_results": {"notes": ["Relaxed Zn₃P₂: space group P4_2/nmc, 40 atoms in the primitive cell, 17.59 Å³ per atom, 4.87 g/cm³", "Neighbours: Zn1 has 4 P (1 at 2.33, 2 at 2.37 and 1 at 2.69 Å) and 3 Zn (1 at 2.93 and 2 at 2.97 Å) [ZnP₄ tetrahedron, uneven bonds, angles 103 to 116°]. Zn2 has 4 P (1 at 2.30, 1 at 2.31 and 2 at 2.54 Å) and 5 Zn (1 at 2.93, 2 at 2.97 and 2 at 3.01 Å) [ZnP₄ tetrahedron, uneven bonds, angles 101 to 119°]. Zn3 has 4 P (1 at 2.34, 2 at 2.36 and 1 at 2.69 Å) and 2 Zn at 3.01 Å [ZnP₄ tetrahedron, uneven bonds, angles 102 to 117°]. P1 has 6 Zn (2 at 2.30, 2 at 2.34 and 2 at 2.69 Å). P2 has 6 Zn (2 at 2.31, 2 at 2.33 and 2 at 2.69 Å). P3 has 6 Zn (2 at 2.36, 2 at 2.37 and 2 at 2.54 Å).", "Formation energy: −0.112 eV per atom, from hcp Zn (space group P6_3/mmc) and black P (space group Cmce; measured enthalpies usually start from red P or else from white P, which lies higher).", "Magnetism: no moments survive from a start with parallel spins.", "Band gap (revPBE+D3): 0.38 eV, direct, at Γ."]}, "run_times": {"this_calculation": ["The learned potential PET-MAD, first guess at the structure, which DFT may not use (40 atoms): 10 s on 4 vCPUs (AMD EPYC).", "revPBE+D3 single point, 3 runs (40 atoms): from 15 s (36 k-points, light settings) to 45 s (18 k-points, spin-polarised) on 4 vCPUs (AMD EPYC), summing to 91 s.", "revPBE+D3 single point (40 atoms, 36 k-points, spin-polarised, light settings): 11 s on 16 vCPUs (AMD EPYC).", "revPBE+D3 relaxation (40 atoms, 36 k-points, 6 steps): 48 s on 16 vCPUs (AMD EPYC).", "revPBE+D3 single point with band energies (40 atoms, 36 k-points, bands at 64 k-points): 32 s on 16 vCPUs (AMD EPYC).", "revPBE+D3 single point with band energies, 2 runs (40 atoms, 36 k-points, bands at 5 k-points): 28 to 29 s each on 4 vCPUs (AMD EPYC).", "s-dftd3, D3 dispersion energies at several volumes (40 atoms): 1 s on 4 vCPUs (AMD EPYC).", "Together these used 35 vCPU-minutes."]}}